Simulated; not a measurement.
{"formula": "YCo3Si2", "space_group": "P6/mmm", "property": "plasma frequency and Fermi velocity", "method": {"name": "r²SCAN", "program": "The DFT code and BoltzTraP2 26.3.1", "known_error": "In our tests on 28 metals, its plasma frequencies missed the measured ones by 13% in the median and were mostly too high, most of all in the magnets Fe and FeSn, at 1.7 and 2.6 times the measured."}, "notes": ["BoltzTraP2 interpolated the bands from 518 irreducible k-points. The sums over the Fermi surface are at 300 K, without spin–orbit coupling. The plasma frequency is Drude's, unscreened. All electrons are taken to have one mean free path λ, which isn't calculated. Correlations that make electrons heavier are left out.", "The remaining notes are on the crystal's structure and ground state.", "r²SCAN puts the magnetic metals Cr, Fe and Co too low in energy beside many of their compounds, so one that has been made can seem unstable, most of all where that element is among its competing phases."], "caution": "The crystal's structure or ground state is in some doubt; see the notes after the results.", "values": {"plasma_frequency_eV": 4.23, "rms_fermi_velocity_1e5_m_per_s": 5.08, "resistivity_times_mean_free_path_1e-16_ohm_m2": 14.9, "lowest_plasma_frequency_eV": 2.61, "highest_plasma_frequency_eV": 6.34, "resistivity_times_mean_free_path_along_best_axis_1e-16_ohm_m2": 7.24, "resistivity_times_mean_free_path_along_worst_axis_1e-16_ohm_m2": 31.5}, "structure": {"cell": {"a": 5.16, "c": 3.476}, "sites": [["Y", "1a", 0, 0, 0], ["Co", "3g", 0.5, 0, 0.5], ["Si", "2c", "1/3", "2/3", 0]], "relaxed_in": "r²SCAN", "starting_structure": "a calculated one from the Open Quantum Materials Database"}, "ground_state": {"method": "r²SCAN", "program": "dft", "energy_above_hull_meV_per_atom": 46, "magnetic_order": "none"}, "notes_on_the_results": {"notes": ["The plasma frequency is 2.61 eV in the ab plane and 6.34 along c, with a root mean square of 4.23. On their own k-mesh, these sums have 0.36 states per eV and atom at the Fermi level.", "The resistivity times λ is 31.5 × 10⁻¹⁶ Ω m² in the ab plane and 7.24 along c, with a harmonic mean of 14.9.", "The remaining notes are on the crystal's structure and ground state.", "Another structure of this formula, one built by analogy with a form of ErCo₃Si₂, in space group Imma, lies 21 meV per atom below the crystal."]}, "run_times": {"this_property": ["r²SCAN single point with band energies, 4 runs (6 atoms, 704 k-points): from 14 s (bands at 84 k-points) to 26 s (bands at 320 k-points) on 4 vCPUs, summing to 78 s.", "r²SCAN single point with band energies (6 atoms, 704 k-points, bands at 518 k-points): 10 s on 16 vCPUs (Intel Xeon).", "BoltzTraP2, band interpolation and Boltzmann transport, 3 runs (6 atoms, 4 bands): from 6 s (84 irreducible k-points) to 7 s (518 irreducible k-points) on 4 vCPUs (AMD EPYC), summing to 19 s.", "Together these used 9.1 vCPU-minutes."]}}